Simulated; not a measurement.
{"material": "amorphous Al₂Hf₂O₇ on InGaAs₂", "family": "amorphous insulators on silicon, germanium and other cubic channels", "design": {"channel": "InGaAs2", "host": "Al", "guest": "Hf", "share": 0.5, "nitrogen": 0}, "what": "one periodic stack of amorphous Al₂Hf₂O₇ and InGaAs₂(001), with two interfaces", "formula": "Al28Ga24Hf28In24As40O110", "method": "A stack is periodic, with two abrupt interfaces on InGaAs₂(001), and has no native oxide, interlayer, hydrogen or fixed charge. Both of the channel's faces end in Ga and In. The insulator has just enough extra anions to take the electrons of the faces' cut bonds. The channel is an unstrained, ordered cell of eight atoms, and not a random alloy. The insulator was melted and quenched between the faces by the learned potential PET-MAD, with every mass set to 25 u, under restraints that keep the channel whole, its back bonds free of anions, the anions apart and the film unpolarised. Then r²SCAN relaxed it for up to about eight steps at one k-point, with the channel's inner planes held, and lined up the two sides by the potentials at their atoms. The insulator's edges are medians over 6 cells of the glass alone, which PET-MAD quenched and r²SCAN relaxed. They are from PBE0 with 1/ε∞ of exact exchange, in one snapshot of PET-MAD's zero-point and 300 K vibrations. The channel's edges are HSE06's at r²SCAN's lattice, with the valence edge raised as spin–orbit coupling raises r²SCAN's. The code is our DFT code, but for the channel's lattice and spin–orbit shift and the glass's ε∞, which are VASP's.", "check_against_measurements": {"summary": "This method failed its check, against internal photoemission from one group on 12 channels and photoemission from seven groups on silicon. Between channels, a change in the insulator's conduction edge over the channel's valence edge was 0.68 eV off (root mean square), where 0.5 was allowed and predicting no change gives 0.70. A change of insulator was 0.69 eV off for electrons, against 0.64, and 0.87 for holes, against 0.92. Without silica, both were about twice as far off as predicting no change. Against internal photoemission, the conduction edges of insulators other than silica lay 0.5 eV too low on silicon, on average, and 0.5 eV too high on germanium. Barriers for holes were 0.7 eV too high on average, and Al₂O₃'s and HfO₂'s on silicon 0.9 to 2.3 eV too high. Nine of the alloy channels weren't compared, SiGe among them. The channel's gap, which the barrier for electrons subtracts, is unchecked, as are the density, the permittivity and the bonds.", "properties": {}}, "caveats": ["The potential feels no long-range field, and it sets where the ions near the interface end up, and so the interface's dipole. Melting eight pairs again in r²SCAN moved their mean barriers by up to 0.7 eV, and the standard errors leave that out.", "A stack has a gap if r²SCAN gives it over 0.3 eV at its one k-point. The others are averaged in, and the mean is unsound if they are the majority.", "By our own rule, a cell is partly crystallised if its cations' strongest Bragg peak is over half a perfect crystal's. Glassy ones have 0.15 to 0.4 of it, and some lie between.", "The hybrid's gaps of these glasses can miss those of real films by about 2 eV either way. Silica's is 9.9 eV against a measured 8.9 (Afanas'ev and Stesmans, 2000)."], "against_photoemission": "This very pair wasn't compared. In the check's Al₂O₃ on InGaAs₂, the insulator's conduction edge over the channel's valence edge is 0.27 eV below one group's measured value, and the barrier for holes is 1.33 eV above what follows from that group's gap of the insulator. In the check's HfO₂ on InGaAs₂, the insulator's conduction edge over the channel's valence edge is within 0.1 eV of one group's measured value, and the barrier for holes is 0.55 eV above what follows from that group's gap of the insulator. This design may miss by another amount.", "this_stack": {"electron_barrier_ev": 2.933, "hole_barrier_ev": 3.188, "r2scan_gap_at_one_k_point_ev": 1.479}, "mean_of_all_stacks": {"electron_barrier_ev": 3.043, "hole_barrier_ev": 3.079, "percent_with_a_gap": 100.0}, "partly_crystallised": false, "strongest_bragg_peak_of_the_cations": 0.249, "mean_atom_of_the_channel_faces": {"bonds_to_insulator_anions": 2.188, "bonds_to_insulator_cations": 0.25, "bonds_along_the_face": 0.0, "share_with_under_four_bonds": 0.062}, "largest_force_left_ev_angstrom": 0.048, "quench_ps": 14.1, "structure_from_learned_potential": {"lattice_angstrom": [[11.782, 0.0, 0.0], [0.0, 11.782, 0.0], [0.0, 0.0, 32.932]], "sites_fractional": [["Ga", 0.0187, 0.995, 0.4447], ["In", 0.2767, 0.2779, 0.4361], ["Ga", 0.0014, 0.5492, 0.4495], ["In", 0.2968, 0.7657, 0.447], ["Ga", 0.5094, 0.9933, 0.4371], ["In", 0.7249, 0.1956, 0.4596], ["Ga", 0.5209, 0.4855, 0.441], ["In", 0.7217, 0.7247, 0.4579], ["As", 0.1089, 0.3943, 0.4063], ["As", 0.3931, 0.1289, 0.3979], ["As", 0.1352, 0.8694, 0.4037], ["As", 0.4042, 0.6246, 0.4011], ["As", 0.6333, 0.3495, 0.4034], ["As", 0.889, 0.1255, 0.4073], ["As", 0.6268, 0.8632, 0.3995], ["As", 0.8754, 0.6451, 0.4027], ["Ga", 0.0005, 0.2577, 0.3605], ["In", 0.2527, 0.0033, 0.3566], ["Ga", 0.0013, 0.7551, 0.3582], ["In", 0.2523, 0.5046, 0.3591], ["Ga", 0.5066, 0.2541, 0.3555], ["In", 0.7559, 0.0025, 0.3586], ["Ga", 0.5053, 0.754, 0.3554], ["In", 0.7533, 0.4996, 0.3599], ["As", 0.1151, 0.125, 0.313], ["As", 0.385, 0.375, 0.313], ["As", 0.1151, 0.625, 0.313], ["As", 0.385, 0.875, 0.313], ["As", 0.6151, 0.125, 0.313], ["As", 0.885, 0.375, 0.313], ["As", 0.6151, 0.625, 0.313], ["As", 0.885, 0.875, 0.313], ["Ga", 0.0, 0.0, 0.2683], ["In", 0.25, 0.25, 0.2683], ["Ga", 0.0, 0.5, 0.2683], ["In", 0.25, 0.75, 0.2683], ["Ga", 0.5, 0.0, 0.2683], ["In", 0.75, 0.25, 0.2683], ["Ga", 0.5, 0.5, 0.2683], ["In", 0.75, 0.75, 0.2683], ["As", 0.1151, 0.375, 0.2236], ["As", 0.385, 0.125, 0.2236], ["As", 0.1151, 0.875, 0.2236], ["As", 0.385, 0.625, 0.2236], ["As", 0.6151, 0.375, 0.2236], ["As", 0.885, 0.125, 0.2236], ["As", 0.6151, 0.875, 0.2236], ["As", 0.885, 0.625, 0.2236], ["Ga", 0.0, 0.25, 0.1789], ["In", 0.25, 0.0, 0.1789], ["Ga", 0.0, 0.75, 0.1789], ["In", 0.25, 0.5, 0.1789], ["Ga", 0.5, 0.25, 0.1789], ["In", 0.75, 0.0, 0.1789], ["Ga", 0.5, 0.75, 0.1789], ["In", 0.75, 0.5, 0.1789], ["As", 0.1151, 0.125, 0.1342], ["As", 0.385, 0.375, 0.1342], ["As", 0.1151, 0.625, 0.1342], ["As", 0.385, 0.875, 0.1342], ["As", 0.6151, 0.125, 0.1342], ["As", 0.885, 0.375, 0.1342], ["As", 0.6151, 0.625, 0.1342], ["As", 0.885, 0.875, 0.1342], ["Ga", 0.9992, 0.004, 0.089], ["In", 0.252, 0.2491, 0.0869], ["Ga", 0.0022, 0.4988, 0.0914], ["In", 0.2484, 0.7507, 0.0889], ["Ga", 0.5017, 0.0, 0.0911], ["In", 0.7455, 0.2576, 0.0874], ["Ga", 0.5029, 0.4959, 0.0911], ["In", 0.7471, 0.7571, 0.0901], ["As", 0.1286, 0.3967, 0.0465], ["As", 0.3946, 0.1152, 0.043], ["As", 0.123, 0.8838, 0.0402], ["As", 0.3929, 0.625, 0.0482], ["As", 0.6014, 0.3747, 0.0419], ["As", 0.893, 0.1362, 0.0455], ["As", 0.6214, 0.8908, 0.0451], ["As", 0.8806, 0.6242, 0.0473], ["Ga", 0.0053, 0.2772, 0.0053], ["In", 0.2914, 0.972, 0.994], ["Ga", 0.0208, 0.728, 0.009], ["In", 0.2924, 0.4913, 0.9969], ["Ga", 0.4982, 0.2283, 0.9888], ["In", 0.7415, 0.0383, 0.0016], ["Ga", 0.5049, 0.7572, 0.0065], ["In", 0.7097, 0.5371, 0.0062], ["O", 0.1613, 0.7008, 0.6392], ["O", 0.3465, 0.2337, 0.6821], ["O", 0.9174, 0.0956, 0.8465], ["O", 0.8985, 0.4726, 0.48], ["Al", 0.647, 0.6423, 0.9233], ["Al", 0.942, 0.0247, 0.5192], ["O", 0.9028, 0.7208, 0.6772], ["Hf", 0.2425, 0.2587, 0.9475], ["Al", 0.4742, 0.8391, 0.701], ["O", 0.8883, 0.3174, 0.586], ["O", 0.922, 0.745, 0.5965], ["O", 0.2346, 0.6881, 0.877], ["O", 0.745, 0.537, 0.9448], ["O", 0.4036, 0.966, 0.6942], ["Hf", 0.3676, 0.7492, 0.9184], ["Al", 0.2776, 0.5952, 0.8351], ["Hf", 0.9072, 0.9367, 0.6007], ["O", 0.3687, 0.3268, 0.9824], ["O", 0.2899, 0.2644, 0.8898], ["O", 0.9226, 0.1015, 0.5689], ["Hf", 0.6494, 0.8443, 0.7645], ["Al", 0.9064, 0.8467, 0.7062], ["Al", 0.2804, 0.382, 0.8594], ["Hf", 0.5237, 0.4601, 0.5804], ["Al", 0.6161, 0.501, 0.7412], ["Hf", 0.7543, 0.6793, 0.5799], ["Al", 0.2558, 0.6493, 0.5402], ["Al", 0.3607, 0.9095, 0.5157], ["Al", 0.6025, 0.6366, 0.657], ["O", 0.1617, 0.477, 0.8644], ["Hf", 0.7846, 0.6961, 0.8494], ["Al", 0.004, 0.4604, 0.853], ["O", 0.7396, 0.1495, 0.6221], ["O", 0.0335, 0.4022, 0.8015], ["O", 0.798, 0.3039, 0.8051], ["Al", 0.3115, 0.1738, 0.8187], ["O", 0.006, 0.9165, 0.5521], ["Al", 0.1744, 0.4106, 0.781], ["O", 0.9799, 0.5364, 0.902], ["O", 0.4795, 0.9285, 0.5495], ["O", 0.4059, 0.9191, 0.8217], ["O", 0.9404, 0.9026, 0.4825], ["O", 0.3153, 0.8574, 0.6083], ["Hf", 0.8426, 0.5411, 0.6908], ["O", 0.1821, 0.364, 0.7311], ["O", 0.9554, 0.9871, 0.7041], ["Hf", 0.7679, 0.2033, 0.5607], ["O", 0.3881, 0.4094, 0.4579], ["Hf", 0.5693, 0.1713, 0.6186], ["Hf", 0.8585, 0.4231, 0.9254], ["O", 0.2459, 0.0723, 0.8498], ["Al", 0.3219, 0.4053, 0.507], ["Hf", 0.9503, 0.9351, 0.8393], ["O", 0.6615, 0.3547, 0.5893], ["O", 0.7354, 0.3107, 0.9066], ["Hf", 0.3054, 0.0828, 0.7113], ["O", 0.4552, 0.7215, 0.6692], ["O", 0.5289, 0.9566, 0.9037], ["O", 0.4011, 0.679, 0.8205], ["Hf", 0.3276, 0.6372, 0.6395], ["O", 0.6091, 0.1367, 0.56], ["O", 0.2779, 0.4901, 0.6655], ["O", 0.561, 0.985, 0.6276], ["Hf", 0.2117, 0.9099, 0.8468], ["Al", 0.082, 0.0063, 0.6729], ["O", 0.1362, 0.7342, 0.5597], ["O", 0.3102, 0.902, 0.8976], ["Hf", 0.1434, 0.5791, 0.9205], ["Al", 0.8484, 0.0751, 0.6767], ["O", 0.3015, 0.0899, 0.9464], ["O", 0.7847, 0.8877, 0.8487], ["O", 0.4433, 0.4005, 0.5361], ["Al", 0.7903, 0.4291, 0.6086], ["O", 0.4887, 0.4473, 0.7242], ["O", 0.654, 0.1818, 0.9777], ["O", 0.6621, 0.6073, 0.7053], ["O", 0.65, 0.8357, 0.4973], ["O", 0.2596, 0.3116, 0.8114], ["O", 0.4271, 0.3155, 0.6137], ["O", 0.3486, 0.6118, 0.5822], ["O", 0.6005, 0.5125, 0.7926], ["Hf", 0.0136, 0.2213, 0.6044], ["Al", 0.189, 0.1377, 0.5212], ["O", 0.0772, 0.9577, 0.7999], ["Hf", 0.5333, 0.5793, 0.8396], ["O", 0.6765, 0.57, 0.8726], ["O", 0.5083, 0.6777, 0.8993], ["O", 0.1719, 0.9725, 0.7184], ["Al", 0.1271, 0.8824, 0.7584], ["O", 0.3977, 0.8322, 0.9731], ["Al", 0.3828, 0.7994, 0.7921], ["O", 0.8148, 0.8289, 0.7487], ["O", 0.1217, 0.3099, 0.6408], ["O", 0.905, 0.3644, 0.9765], ["O", 0.6007, 0.6659, 0.9765], ["O", 0.3973, 0.9141, 0.4635], ["O", 0.6033, 0.993, 0.782], ["O", 0.4983, 0.5279, 0.6397], ["Hf", 0.6951, 0.9347, 0.899], ["O", 0.2994, 0.6205, 0.9489], ["O", 0.3579, 0.1069, 0.7706], ["O", 0.7616, 0.9008, 0.5713], ["O", 0.8268, 0.6903, 0.5191], ["O", 0.2664, 0.0158, 0.5268], ["O", 0.7019, 0.1092, 0.8845], ["O", 0.6216, 0.8665, 0.7], ["O", 0.1037, 0.2041, 0.9722], ["Al", 0.1722, 0.8208, 0.6038], ["O", 0.9307, 0.7551, 0.8195], ["O", 0.3121, 0.7642, 0.5108], ["O", 0.9704, 0.0984, 0.6438], ["O", 0.7838, 0.1715, 0.7061], ["O", 0.3846, 0.4884, 0.8547], ["Al", 0.6462, 0.1988, 0.9232], ["O", 0.7402, 0.3128, 0.511], ["O", 0.7738, 0.9623, 0.9486], ["O", 0.9948, 0.5392, 0.6519], ["O", 0.1992, 0.0934, 0.6577], ["O", 0.0685, 0.8931, 0.877], ["O", 0.5863, 0.2826, 0.6703], ["Hf", 0.8208, 0.225, 0.8561], ["Hf", 0.7647, 0.4854, 0.5115], ["Hf", 0.2817, 0.2106, 0.6224], ["O", 0.0586, 0.0948, 0.4937], ["O", 0.6254, 0.5807, 0.5567], ["O", 0.4961, 0.1911, 0.9278], ["Al", 0.0047, 0.6838, 0.639], ["O", 0.0662, 0.8993, 0.6328], ["O", 0.2365, 0.8197, 0.7874], ["Al", 0.7277, 0.2993, 0.6921], ["Al", 0.6619, 0.8906, 0.6484], ["O", 0.7325, 0.7563, 0.9049], ["Hf", 0.6437, 0.9715, 0.5277], ["O", 0.9642, 0.4343, 0.7193], ["O", 0.8327, 0.5209, 0.5674], ["Hf", 0.8758, 0.4332, 0.7785], ["O", 0.1599, 0.1899, 0.5735], ["O", 0.1859, 0.4294, 0.9467], ["O", 0.2513, 0.2652, 0.5005], ["O", 0.3962, 0.0989, 0.6064], ["O", 0.6464, 0.5547, 0.4704], ["O", 0.6487, 0.7558, 0.6253], ["Hf", 0.9855, 0.761, 0.5218], ["O", 0.7377, 0.4119, 0.7304], ["O", 0.0588, 0.6698, 0.4799], ["O", 0.6547, 0.7289, 0.8115], ["O", 0.8127, 0.3838, 0.6591], ["O", 0.5986, 0.0688, 0.4751], ["Hf", 0.1088, 0.4287, 0.6842], ["O", 0.0716, 0.6734, 0.963], ["O", 0.2215, 0.5468, 0.7901], ["O", 0.4511, 0.1425, 0.8396], ["O", 0.0248, 0.7889, 0.7389], ["Hf", 0.402, 0.0647, 0.8961], ["Al", 0.4752, 0.0375, 0.8017], ["Hf", 0.4359, 0.3834, 0.6755], ["O", 0.7396, 0.5689, 0.6323], ["O", 0.7944, 0.0808, 0.5125], ["Al", 0.4287, 0.953, 0.6001], ["O", 0.8795, 0.5352, 0.8295], ["O", 0.804, 0.9371, 0.6557], ["O", 0.9387, 0.3369, 0.8767], ["Al", 0.9182, 0.7235, 0.7689], ["O", 0.478, 0.7969, 0.7519], ["O", 0.238, 0.5221, 0.5154], ["O", 0.8599, 0.5977, 0.7514]]}, "structure_after_r2scan": {"lattice_angstrom": [[11.782, 0.0, 0.0], [0.0, 11.782, 0.0], [0.0, 0.0, 32.932]], "sites_fractional": [["Ga", 0.0082, 0.9871, 0.444], ["In", 0.2708, 0.2699, 0.4348], ["Ga", 0.9959, 0.539, 0.449], ["In", 0.2869, 0.7571, 0.4459], ["Ga", 0.4989, 0.986, 0.4364], ["In", 0.7136, 0.1847, 0.459], ["Ga", 0.5121, 0.4777, 0.4406], ["In", 0.7118, 0.7164, 0.4572], ["As", 0.1045, 0.3881, 0.4057], ["As", 0.3883, 0.1237, 0.3968], ["As", 0.1272, 0.8627, 0.4036], ["As", 0.4006, 0.6203, 0.4006], ["As", 0.6282, 0.3433, 0.4034], ["As", 0.8835, 0.1228, 0.4074], ["As", 0.6225, 0.859, 0.3998], ["As", 0.8708, 0.6404, 0.4029], ["Ga", 0.9975, 0.2535, 0.3599], ["In", 0.2466, 0.9968, 0.3567], ["Ga", 0.9962, 0.7499, 0.3578], ["In", 0.2486, 0.5006, 0.359], ["Ga", 0.5027, 0.2506, 0.3551], ["In", 0.7525, 0.999, 0.3588], ["Ga", 0.5022, 0.7511, 0.3551], ["In", 0.7496, 0.4953, 0.3602], ["As", 0.1151, 0.125, 0.313], ["As", 0.385, 0.375, 0.313], ["As", 0.1151, 0.625, 0.313], ["As", 0.385, 0.875, 0.313], ["As", 0.6151, 0.125, 0.313], ["As", 0.885, 0.375, 0.313], ["As", 0.6151, 0.625, 0.313], ["As", 0.885, 0.875, 0.313], ["Ga", 0.0, 0.0, 0.2683], ["In", 0.25, 0.25, 0.2683], ["Ga", 0.0, 0.5, 0.2683], ["In", 0.25, 0.75, 0.2683], ["Ga", 0.5, 0.0, 0.2683], ["In", 0.75, 0.25, 0.2683], ["Ga", 0.5, 0.5, 0.2683], ["In", 0.75, 0.75, 0.2683], ["As", 0.1151, 0.375, 0.2236], ["As", 0.385, 0.125, 0.2236], ["As", 0.1151, 0.875, 0.2236], ["As", 0.385, 0.625, 0.2236], ["As", 0.6151, 0.375, 0.2236], ["As", 0.885, 0.125, 0.2236], ["As", 0.6151, 0.875, 0.2236], ["As", 0.885, 0.625, 0.2236], ["Ga", 0.0, 0.25, 0.1789], ["In", 0.25, 0.0, 0.1789], ["Ga", 0.0, 0.75, 0.1789], ["In", 0.25, 0.5, 0.1789], ["Ga", 0.5, 0.25, 0.1789], ["In", 0.75, 0.0, 0.1789], ["Ga", 0.5, 0.75, 0.1789], ["In", 0.75, 0.5, 0.1789], ["As", 0.1151, 0.125, 0.1342], ["As", 0.385, 0.375, 0.1342], ["As", 0.1151, 0.625, 0.1342], ["As", 0.385, 0.875, 0.1342], ["As", 0.6151, 0.125, 0.1342], ["As", 0.885, 0.375, 0.1342], ["As", 0.6151, 0.625, 0.1342], ["As", 0.885, 0.875, 0.1342], ["Ga", 0.9977, 0.0035, 0.089], ["In", 0.25, 0.2501, 0.087], ["Ga", 0.0003, 0.4997, 0.0909], ["In", 0.2463, 0.7515, 0.0887], ["Ga", 0.5009, 0.9996, 0.0908], ["In", 0.7443, 0.2581, 0.0875], ["Ga", 0.5022, 0.496, 0.0907], ["In", 0.7475, 0.7556, 0.0899], ["As", 0.1229, 0.393, 0.0456], ["As", 0.3886, 0.1125, 0.0435], ["As", 0.1164, 0.8802, 0.0397], ["As", 0.3863, 0.6207, 0.0482], ["As", 0.596, 0.3699, 0.0421], ["As", 0.8883, 0.1334, 0.0455], ["As", 0.6163, 0.8856, 0.045], ["As", 0.8748, 0.6196, 0.0461], ["Ga", 0.9972, 0.273, 0.0045], ["In", 0.2855, 0.9664, 0.9951], ["Ga", 0.0131, 0.7257, 0.008], ["In", 0.2852, 0.4857, 0.9963], ["Ga", 0.4865, 0.2181, 0.987], ["In", 0.7343, 0.0346, 0.0023], ["Ga", 0.4967, 0.7526, 0.0068], ["In", 0.701, 0.5339, 0.006], ["O", 0.143, 0.6875, 0.6381], ["O", 0.3296, 0.2185, 0.6815], ["O", 0.9079, 0.0885, 0.8465], ["O", 0.8921, 0.462, 0.4791], ["Al", 0.6325, 0.6335, 0.923], ["Al", 0.9271, 0.0141, 0.5179], ["O", 0.8837, 0.7069, 0.6761], ["Hf", 0.2318, 0.2522, 0.9474], ["Al", 0.4541, 0.8234, 0.6989], ["O", 0.8721, 0.3035, 0.587], ["O", 0.9041, 0.7313, 0.5955], ["O", 0.2222, 0.6783, 0.8762], ["O", 0.7312, 0.5285, 0.9443], ["O", 0.384, 0.9509, 0.6934], ["Hf", 0.3554, 0.7429, 0.9187], ["Al", 0.2634, 0.5818, 0.8347], ["Hf", 0.8897, 0.9283, 0.5999], ["O", 0.3606, 0.3205, 0.9814], ["O", 0.2769, 0.2511, 0.8894], ["O", 0.9083, 0.0922, 0.5671], ["Hf", 0.6274, 0.8286, 0.7624], ["Al", 0.8813, 0.8399, 0.7023], ["Al", 0.2664, 0.3689, 0.8591], ["Hf", 0.5114, 0.4417, 0.5802], ["Al", 0.5994, 0.4888, 0.7407], ["Hf", 0.7387, 0.6641, 0.5791], ["Al", 0.2391, 0.641, 0.5384], ["Al", 0.3468, 0.9012, 0.5141], ["Al", 0.5839, 0.6214, 0.6558], ["O", 0.1493, 0.4668, 0.8638], ["Hf", 0.7688, 0.6906, 0.8491], ["Al", 0.9909, 0.4515, 0.8527], ["O", 0.7285, 0.1245, 0.6247], ["O", 0.0188, 0.392, 0.8013], ["O", 0.7853, 0.2948, 0.8055], ["Al", 0.2926, 0.1596, 0.8175], ["O", 0.9867, 0.9054, 0.5514], ["Al", 0.1592, 0.398, 0.7805], ["O", 0.9683, 0.5283, 0.9018], ["O", 0.4636, 0.9191, 0.5487], ["O", 0.3833, 0.9029, 0.819], ["O", 0.9278, 0.893, 0.4809], ["O", 0.2972, 0.8471, 0.6074], ["Hf", 0.8256, 0.5297, 0.6903], ["O", 0.1651, 0.3515, 0.7305], ["O", 0.9347, 0.9792, 0.7019], ["Hf", 0.7537, 0.1929, 0.5597], ["O", 0.3793, 0.4018, 0.4576], ["Hf", 0.5553, 0.1532, 0.6197], ["Hf", 0.8463, 0.4156, 0.9251], ["O", 0.2289, 0.0586, 0.8492], ["Al", 0.3079, 0.3968, 0.5059], ["Hf", 0.936, 0.9275, 0.8385], ["O", 0.6487, 0.3363, 0.5898], ["O", 0.7242, 0.3018, 0.9069], ["Hf", 0.2855, 0.0677, 0.7101], ["O", 0.4358, 0.7056, 0.6672], ["O", 0.513, 0.9474, 0.9024], ["O", 0.3861, 0.6663, 0.8198], ["Hf", 0.3077, 0.6221, 0.6382], ["O", 0.5974, 0.1242, 0.5614], ["O", 0.2604, 0.4754, 0.6646], ["O", 0.5438, 0.9686, 0.627], ["Hf", 0.196, 0.8954, 0.8457], ["Al", 0.0619, 0.9943, 0.672], ["O", 0.12, 0.7248, 0.5586], ["O", 0.2941, 0.8934, 0.8972], ["Hf", 0.1317, 0.5716, 0.9199], ["Al", 0.8237, 0.0682, 0.6723], ["O", 0.292, 0.0829, 0.9474], ["O", 0.7716, 0.8801, 0.8499], ["O", 0.4257, 0.3875, 0.5366], ["Al", 0.7756, 0.4157, 0.6085], ["O", 0.4738, 0.4318, 0.7234], ["O", 0.6422, 0.1733, 0.9771], ["O", 0.6433, 0.5944, 0.7042], ["O", 0.6363, 0.8238, 0.4973], ["O", 0.2429, 0.2985, 0.8113], ["O", 0.4108, 0.3017, 0.6136], ["O", 0.3272, 0.6014, 0.5812], ["O", 0.5852, 0.5025, 0.7921], ["Hf", 0.9998, 0.2083, 0.603], ["Al", 0.175, 0.1301, 0.5196], ["O", 0.0631, 0.9462, 0.799], ["Hf", 0.5188, 0.569, 0.8393], ["O", 0.6628, 0.5624, 0.8721], ["O", 0.4929, 0.666, 0.8997], ["O", 0.1518, 0.9592, 0.7173], ["Al", 0.1072, 0.8683, 0.7571], ["O", 0.3892, 0.8268, 0.9731], ["Al", 0.3616, 0.7823, 0.7897], ["O", 0.7917, 0.8179, 0.7455], ["O", 0.1041, 0.295, 0.6408], ["O", 0.8955, 0.3605, 0.9764], ["O", 0.5904, 0.6599, 0.9764], ["O", 0.3877, 0.9042, 0.4624], ["O", 0.5812, 0.9767, 0.7797], ["O", 0.4823, 0.512, 0.6384], ["Hf", 0.6803, 0.9271, 0.8995], ["O", 0.2865, 0.6162, 0.9496], ["O", 0.3359, 0.0918, 0.7694], ["O", 0.7431, 0.893, 0.5714], ["O", 0.8136, 0.6759, 0.5181], ["O", 0.2531, 0.0084, 0.5244], ["O", 0.6906, 0.1003, 0.8841], ["O", 0.601, 0.85, 0.6978], ["O", 0.0919, 0.1976, 0.9709], ["Al", 0.1549, 0.8087, 0.6032], ["O", 0.9098, 0.7498, 0.8166], ["O", 0.2978, 0.7562, 0.5098], ["O", 0.9528, 0.0846, 0.641], ["O", 0.7695, 0.1608, 0.7063], ["O", 0.3711, 0.4752, 0.8542], ["Al", 0.635, 0.1896, 0.9227], ["O", 0.7309, 0.3023, 0.5107], ["O", 0.7588, 0.9562, 0.949], ["O", 0.978, 0.526, 0.6511], ["O", 0.1803, 0.0803, 0.6564], ["O", 0.0523, 0.8814, 0.8762], ["O", 0.5709, 0.2672, 0.67], ["Hf", 0.8098, 0.2164, 0.8563], ["Hf", 0.7571, 0.4756, 0.5098], ["Hf", 0.2662, 0.1972, 0.6216], ["O", 0.0443, 0.0852, 0.4932], ["O", 0.6118, 0.5624, 0.556], ["O", 0.485, 0.1824, 0.9267], ["Al", 0.9858, 0.6704, 0.638], ["O", 0.0482, 0.8862, 0.6318], ["O", 0.2152, 0.8006, 0.7855], ["Al", 0.7112, 0.2877, 0.6927], ["Al", 0.6451, 0.8734, 0.6468], ["O", 0.7151, 0.7492, 0.9048], ["Hf", 0.628, 0.9602, 0.5269], ["O", 0.9478, 0.4244, 0.7192], ["O", 0.8188, 0.5063, 0.567], ["Hf", 0.8611, 0.4247, 0.7785], ["O", 0.1467, 0.1795, 0.572], ["O", 0.1778, 0.4225, 0.9457], ["O", 0.2369, 0.2573, 0.4987], ["O", 0.3819, 0.0858, 0.6066], ["O", 0.6379, 0.546, 0.4698], ["O", 0.6304, 0.7393, 0.6235], ["Hf", 0.9712, 0.7507, 0.5204], ["O", 0.721, 0.4004, 0.7307], ["O", 0.0493, 0.6616, 0.4795], ["O", 0.6379, 0.7203, 0.8111], ["O", 0.7951, 0.3717, 0.6593], ["O", 0.5856, 0.0609, 0.4752], ["Hf", 0.0919, 0.4154, 0.6835], ["O", 0.0611, 0.6674, 0.9623], ["O", 0.2088, 0.5334, 0.7894], ["O", 0.4326, 0.127, 0.8378], ["O", 0.0024, 0.7806, 0.7365], ["Hf", 0.3849, 0.0555, 0.8954], ["Al", 0.4537, 0.0218, 0.7999], ["Hf", 0.4181, 0.3682, 0.6752], ["O", 0.7228, 0.5546, 0.6315], ["O", 0.7797, 0.0696, 0.5115], ["Al", 0.4116, 0.9402, 0.5992], ["O", 0.8675, 0.5275, 0.8294], ["O", 0.7876, 0.917, 0.656], ["O", 0.927, 0.3286, 0.8769], ["Al", 0.8957, 0.7164, 0.7661], ["O", 0.4573, 0.7785, 0.7497], ["O", 0.2236, 0.5137, 0.5134], ["O", 0.8394, 0.5875, 0.7507]]}, "definitions": "The barrier for holes is the channel's valence edge less the insulator's, and that for electrons is the insulator's conduction edge less the channel's. By our own rule, the glass's valence edge passes over one filled level for every 20 anions, which in oxides usually puts it 0.2 to 0.7 eV under the highest, and with nitrogen can put it further. Its conduction edge passes over up to as many empty levels that are spread over fewer than ten atoms.", "run_times": ["r²SCAN and HSE06 on the channel's crystal in our DFT code (8 atoms): 279 s on 16 vCPUs (AMD EPYC).", "melt, quench and vibrations of the glass with PET-MAD, 6 runs (110 atoms): 1,183 to 3,055 s each on 4 vCPUs (AMD EPYC, Intel Xeon).", "r²SCAN relaxation of the glass in our DFT code, 6 runs (110 atoms): 103 to 421 s each on 16 vCPUs (AMD EPYC, Intel Xeon).", "levels of the glass in our DFT code, once with HSE06 and twice with dielectric-dependent PBE0, 6 runs (110 atoms): 289 to 497 s each on 16 vCPUs (AMD EPYC).", "melt and quench of the insulator on the channel with PET-MAD, 10 runs (254 atoms): 557 to 2,826 s each on 16 vCPUs (AMD EPYC, Intel Xeon).", "r²SCAN relaxation of the stack in our DFT code, 10 runs (254 atoms): 331 to 510 s each on 16 vCPUs (AMD EPYC, Intel Xeon)."]}